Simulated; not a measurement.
{"formula": "Cr2O(PO4)", "space_group": "C2/c", "property": "magnetic ordering temperature, exchange couplings and magnons", "method": {"name": "r²SCAN+U (U = 1 eV on Cr) fit to collinear orders' energies, with a classical Monte Carlo", "program": "The DFT code and UppASD 6.0.2", "known_error": "On oxides and fluorides with a U it was mostly too low, and came within a quarter of the measured ordering temperature for 7 of 9 in our first test but only 1 of 11 in a second, where it gave 0.1 to 2 times the measured one, and it was far too high for a ferromagnetic iodide."}, "notes": ["The couplings are from the energies of collinear orders, with the relaxed crystal held. 25 runs were made, in cells of up to 32 atoms. The k-meshes have 30 to 60 points.", "The magnons are from linear spin-wave theory without anisotropy.", "The Curie–Weiss temperature is much rougher than an ordering temperature, and can have the wrong sign where couplings compete.", "A coupling's neighbours are the number of such pairs that an atom of its first site has, on average.", "With a U the couplings and magnons may still be too strong. Classical spins order too low, which can hide that in the temperature.", "An element's sites are numbered as they come in the structure.", "The remaining notes are on the crystal's structure and ground state.", "In our tests on oxides, the gap in r²SCAN with a U missed measured ones by 0.5 eV on average, and was about as often too wide as too narrow.", "r²SCAN+U can choose the wrong magnetic order, or give one to a crystal that really has none."], "structure": {"cell": {"a": 7.382, "b": 8.049, "c": 6.98, "beta": 120.32}, "sites": [["Cr", "4a", 0, 0, 0], ["Cr", "4c", 0.25, 0.25, 0], ["P", "4e", 0, 0.4021, 0.25], ["O", "4e", 0, 0.8639, 0.25], ["O", "8f", 0.0472, 0.2906, 0.1046], ["O", "8f", 0.1902, 0.4807, 0.8785]], "relaxed_in": "r²SCAN+U (U = 1 eV on Cr)", "starting_structure": "a calculated one from the Materials Project"}, "values": {"neel_temperature_K": 142, "mean_field_temperature_K": 399, "curie_weiss_temperature_K": -378, "model_keeps_the_order": true, "magnon_bandwidth_meV": 61, "fastest_magnon_speed_km_per_s": 16, "slowest_magnon_speed_km_per_s": 6.7, "mean_spins_with_what_they_induce_μB": {"Cr1": 4.0, "Cr2": 3.0}, "chief_couplings": [{"pair": "Cr1–Cr2", "distance_Å": 2.73, "neighbours": 2, "spins": "opposed", "J_meV": -49.4}, {"pair": "Cr1–Cr2", "distance_Å": 3.62, "neighbours": 2, "spins": "parallel", "J_meV": 3.1}, {"pair": "Cr1–Cr1", "distance_Å": 3.49, "neighbours": 2, "spins": "opposed", "J_meV": -5.8}, {"pair": "Cr1–Cr1", "distance_Å": 5.46, "neighbours": 2, "spins": "parallel", "J_meV": -2.0}, {"pair": "Cr2–Cr2", "distance_Å": 3.58, "neighbours": 2, "spins": "opposed", "J_meV": 3.8}, {"pair": "Cr2–Cr2", "distance_Å": 5.46, "neighbours": 2, "spins": "parallel", "J_meV": -2.4}]}, "ground_state": {"method": "r²SCAN+U", "program": "dft", "energy_above_hull_meV_per_atom": 40, "magnetic_order": "antiferromagnetic"}, "notes_on_the_results": {"notes": ["They are fitted to E = −Σ J e·e over pairs of unit vectors, so a positive J favours parallel spins. There are 16 couplings, out to 6.6 Å, which take in those of longer bonds. Of the couplings, 10 are too small to tell from none, and taken as none. The fit has no separate term for one bond within that reach. The fit misses the energies by 0.88 meV per spin, where those energies span 110 meV per spin. With only 7 of the couplings it misses by 1.4, so the others may be standing in for something else, and the results are rough.", "All of one atom's couplings add up to: Cr1 +113, Cr2 +92.6 meV. In such a sum each counts as positive where it favours this order. In the model, parallel spins lie 101 meV per spin above this order, with the structure held.", "In the model this order is stable against every small turn, so no spiral, canting or other order lies lower.", "With the same couplings, quantum spins that all had one S would have mean-field and Curie–Weiss temperatures (S + 1)/S times as large as these classical ones. But the model's moments differ in size, and if the real spins do too, no such factor holds."]}, "run_times": {"this_property": ["r²SCAN+U single point, 23 runs (spin-polarised): from 10 s (16 atoms, 60 k-points) to 35 s (32 atoms, 30 k-points) on 16 vCPUs, summing to 8.0 min.", "r²SCAN+U single point, 2 runs (16 atoms, 60 k-points, spin-polarised): 22 to 24 s each on 4 vCPUs (AMD EPYC).", "UppASD, classical Heisenberg Monte Carlo temperature scan with the model's ground state and spin waves (4 spins and 16 couplings per cell, supercells of some thousands of spins): 28 s on 16 vCPUs (Intel Xeon).", "Together these used 2.3 vCPU-hours."]}}